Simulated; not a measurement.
{"film": "phosphosilicate glass with one P to eight Si", "gas": "HBr", "bond": "Si–O", "reaction": "Si–O + HBr → Si–Br + H–O", "method": "Plane-wave PAW DFT in VASP 6.6.1, at Γ, in fixed periodic cells with one molecule and no spin. The learned potential PET-MAD, with D3(BJ), proposed paths from each bond's roomiest sides, chose the bonds that DFT repeats, and chose the optimiser's steps. r²SCAN+rVV10 converged every minimum and saddle on its own forces at 400 eV, and relaxed down both sides of each saddle. Vibrations, and the energies that an outcome or a doubt quotes, are also at those settings. The other energies are single points at those structures, at 600 eV and with harder PAW datasets for most non-metals, in r²SCAN+rVV10, r²SCAN, rev-vdW-DF2 and PBE0-D3(BJ), of which the last three may prefer other structures. The top and the products were also tried as a triplet and with opposed spins, in r²SCAN+rVV10.", "cells": "The film is modelled by 5 periodic cells, with no surface, which were chosen from 12 for a low energy and a wide gap. Each was built from chosen groups, with no dangling bond, by Wooten, Winer and Weaire's bond switching on our own rough springs, at a chosen 2.2 g/cm³, so its chemistry is assumed, and a deposited film has more defects. The learned potential PET-MAD-S 1.6 then relaxed each, with or without a brief anneal, and kept whichever of 50 or more local disturbances lowered it, and r²SCAN+rVV10 relaxed it to zero stress. This record uses 3 of them, with their atoms relaxed again in VASP.", "atoms_in_a_cell": {"Si": 32, "P": 4, "O": 74}, "check_against_measurements": "These reactions missed our check against the literature, which is thin, and covers only H₂O and H₂ at Si–O, Ge–O, Si–Si and Si–N. With zero-point energies, r²SCAN+rVV10's lowest energies of reaction were 0.5 to 1.6 eV under four measured enthalpies, in silica, a sodium silicate and amorphous silicon, with one sign right. That mean error of 1.1 eV, or 530% of their size, misses both our first mark of 35% and the looser 0.3 eV that replaced it. Looking afterwards, we found each measured value between our lowest and typical ones, so these quickly made cells' most strained bonds are probably weaker than those that such measurements see. Only two of three measured orders were right, as H₂ came out harder to free from silicon than from its nitride. Two barriers met their mark of 25% on average, which says little: H₂'s release from silicon was 36% too high, and SiO₂'s typical barrier for H₂O matched a value that a model only extrapolates from the growth of cracks.", "known_errors": "In 14 such reactions of small molecules, all four functionals put the top too low against CCSD(T), by 0.16 to 0.23 eV on average (12 to 18%). So their agreement doesn't bound the error, and a rate may be 10³ to 10⁴ times too high at 25 °C, though tunnelling would raise the true one. Their energies of reaction were 0.03 to 0.05 eV off (4 to 8%). At 26 bonds in films, none of them a sulphide or selenide, our second DFT code agreed in r²SCAN+rVV10 to about 0.01 eV (1 to 2%). So did a 2×2×2 mesh, but for In₂O₃ and silicon's Si–Si, where it was 0.05 to 0.08 eV higher (3 to 13%). The search can miss the molecule's lowest pose near a bond, which leaves a barrier too low. The rest is by the learned potential. In a cell twice as wide, tops moved by 0.05 eV on average (3%) and products by 0.08 eV (13%), mostly down. The choice of random bonds leaves a typical value unsure by about 0.2 eV (11% of a top, and 27% of an energy of reaction), and a lowest value depends on these cells' few most strained bonds. In eight cases of silicon's compounds with no metal, a search with twice the effort moved no lowest or median top or energy of reaction by over 0.07 eV (7% of their mean size).", "definitions": "The molecule H–Y splits across one of the film's bonds M–X, to give M–Y and X–H. Here M is Si, X is O, and Y is the molecule's Br. Energies over the free gas include the strain of making room in a cell of fixed volume, which a surface would spare, and which can outweigh the bonds' own energies in a dense film or for a large molecule. The molecule reacts alone, inside the film. A second molecule, a surface, a charge or a radical can lower the barrier greatly. Other reactions, as where H goes to an atom that isn't bonded to M, weren't searched, and may be easier or end lower. These products too may lie lower once they have moved further apart. The top is the path's highest saddle, and the barrier counts from the lowest minimum found before it, which is usually the intact molecule near the bond or bound to M. Its way through the film to that minimum isn't included, and may be the slower step. The potential also proposed other forms of the molecule and of the products near the path's two ends, and the ways between those and the path weren't followed. The energy of reaction is that of the products' lowest form found. Where the film relaxed lower once the gas was taken away, energies count from that. Rates are for one bond, by harmonic transition-state theory, with no tunnelling or back reaction. Only the molecule, M, X and X's own H vibrate, none more softly than 60 cm⁻¹. A prefactor goes with the barrier as given, and so holds the zero-point term. The rate at 1 bar is the rate once there times the chance that a molecule is there, in equilibrium with an ideal gas, and free energies have each gas at 1 bar. The film needn't last at these temperatures.", "search": "The cells have 384 such bonds. The potential searched 24 at random, and 24 more whose tops or products were their cell's lowest in a quicker look at the rest. At the random ones it found a saddle at 22 and products that didn't last at 2. Those counts aren't DFT's.", "summary_eV": {"the lowest top over the free gas": {"r²SCAN+rVV10": 0.54, "r²SCAN": 0.87, "rev-vdW-DF2": 0.61, "PBE0-D3(BJ)": 0.55}, "the barrier at the bond with the lowest top": {"r²SCAN+rVV10": 0.87, "r²SCAN": 0.88, "rev-vdW-DF2": 0.84, "PBE0-D3(BJ)": 0.9}, "the lowest energy of reaction": {"r²SCAN+rVV10": -0.17, "r²SCAN": 0.13, "rev-vdW-DF2": -0.09, "PBE0-D3(BJ)": -0.22}, "a typical top over the free gas": {"r²SCAN+rVV10": 1.83, "r²SCAN": 2.19, "rev-vdW-DF2": 1.77, "PBE0-D3(BJ)": 1.87, "note": "It's over 3 bonds. M and X stay bonded at 1 of them."}, "a typical barrier": {"r²SCAN+rVV10": 1.71, "r²SCAN": 1.73, "rev-vdW-DF2": 1.57, "PBE0-D3(BJ)": 1.75, "note": "It's over 3 bonds. M and X stay bonded at 1 of them."}, "a typical energy of reaction": {"r²SCAN+rVV10": 1.05, "r²SCAN": 1.41, "rev-vdW-DF2": 1.04, "PBE0-D3(BJ)": 1.06, "note": "It's over 3 bonds. M and X stay bonded at 1 of them."}}, "methods_agree_on": {"the sign of the lowest energy of reaction": false, "the sign of a typical energy of reaction": true, "the order of the bonds' tops": true, "the order of their energies of reaction": true}, "bonds": [{"cell": 1, "atoms_M_and_X": [9, 89], "chosen_for": "being typical", "outcome": "The path has one saddle. With the rest of the film held, the reacting atoms have no unstable vibration at the top, so their softest stands in for it, and any rate is rougher.", "over_the_free_gas_and_the_bare_film_eV": {"before the top": {"r²SCAN+rVV10": 0.94, "r²SCAN": 1.3, "rev-vdW-DF2": 1.0, "PBE0-D3(BJ)": 0.95}, "top": {"r²SCAN+rVV10": 1.87, "r²SCAN": 2.24, "rev-vdW-DF2": 1.85, "PBE0-D3(BJ)": 1.93}, "products": {"r²SCAN+rVV10": 1.21, "r²SCAN": 1.56, "rev-vdW-DF2": 1.19, "PBE0-D3(BJ)": 1.22}}, "barrier_eV": {"r²SCAN+rVV10": 0.93, "r²SCAN": 0.93, "rev-vdW-DF2": 0.85, "PBE0-D3(BJ)": 0.98}, "r²SCAN+rVV10": {"zero-point_energies_to_add_eV": {"before the top": 0.06, "top": 0.09, "products": 0.14}, "bare_film": {"M's_neighbours_Å": "O 1.59, O 1.60, O 1.62, O 1.62", "X's_neighbours_Å": "Si 1.62, Si 1.62", "angles_at_X_from_M_degrees": [148], "distances_Å": {"M–X": 1.62}, "Bader_charges": {"M": 3.28, "X": -1.64}, "gap_at_Γ_eV": {"r²SCAN+rVV10": 5.77, "PBE0-D3(BJ)": 7.79}}, "before the top": {"distances_Å": {"M–X": 1.63, "M–Y": 4.07, "Y–H": 1.43, "X–H": 2.41}, "Bader_charges": {"M": 3.28, "X": -1.64, "Y": -0.11, "H": 0.16}, "Y's_neighbours_Å": "H 1.43", "gap_at_Γ_eV": {"r²SCAN+rVV10": 5.48, "PBE0-D3(BJ)": 7.28}}, "top": {"distances_Å": {"M–X": 1.85, "M–Y": 2.61, "Y–H": 1.95, "X–H": 1.04}, "Bader_charges": {"M": 3.19, "X": -1.54, "Y": -0.63, "H": 0.62}, "gap_at_Γ_eV": {"r²SCAN+rVV10": 4.87, "PBE0-D3(BJ)": 6.57}}, "products": {"distances_Å": {"M–X": 3.08, "M–Y": 2.21, "Y–H": 2.92, "X–H": 0.97}, "Bader_charges": {"M": 3.13, "X": -1.48, "Y": -0.67, "H": 0.66}, "Y's_neighbours_Å": "Si 2.21", "gap_at_Γ_eV": {"r²SCAN+rVV10": 5.5, "PBE0-D3(BJ)": 7.29}}, "atoms_about_M_at_the_top_Å": "Si(M) 0.00 0.00 0.00; O 1.03 -0.61 -1.06; O -1.29 -0.89 0.42; O 0.94 -0.08 1.34; O(X) -0.31 1.82 0.15; H(H) -1.11 1.78 -0.50; Br(Y) -1.48 0.65 -2.05; Si 0.57 0.37 2.83; O -0.89 1.06 2.81; Si 0.46 3.31 -0.21; O 1.98 2.97 -0.53; O -0.27 3.76 -1.56; O 0.33 4.35 1.00; O -2.46 4.37 -0.39; O -2.71 1.40 -4.49", "rates": {"25 °C": {"log10_prefactor_per_s": 11.6, "log10_rate_once_there_per_s": -4.1, "log10_rate_at_1_bar_per_s": -28.3, "its_range_over_the_methods": [-34.6, -28.0], "free_energy_of_reaction_eV": 1.81}, "400 °C": {"log10_prefactor_per_s": 11.8, "log10_rate_once_there_per_s": 4.9, "log10_rate_at_1_bar_per_s": -9.9, "its_range_over_the_methods": [-12.7, -9.8], "free_energy_of_reaction_eV": 2.39}, "900 °C": {"log10_prefactor_per_s": 11.9, "log10_rate_once_there_per_s": 7.9, "log10_rate_at_1_bar_per_s": -3.6, "its_range_over_the_methods": [-5.2, -3.5], "free_energy_of_reaction_eV": 3.13}}}}, {"cell": 1, "atoms_M_and_X": [26, 80], "chosen_for": "being typical", "outcome": "The path has one saddle. The products' lowest form is 0.23 eV under the path's own end.", "over_the_free_gas_and_the_bare_film_eV": {"before the top": {"r²SCAN+rVV10": -0.2, "r²SCAN": 0.15, "rev-vdW-DF2": -0.09, "PBE0-D3(BJ)": -0.19}, "top": {"r²SCAN+rVV10": 1.9, "r²SCAN": 2.26, "rev-vdW-DF2": 1.84, "PBE0-D3(BJ)": 1.93}, "products": {"r²SCAN+rVV10": 0.66, "r²SCAN": 1.02, "rev-vdW-DF2": 0.74, "PBE0-D3(BJ)": 0.64}}, "barrier_eV": {"r²SCAN+rVV10": 2.1, "r²SCAN": 2.11, "rev-vdW-DF2": 1.93, "PBE0-D3(BJ)": 2.12}, "r²SCAN+rVV10": {"zero-point_energies_to_add_eV": {"before the top": 0.06, "top": 0.11, "products": 0.14}, "top's_imaginary_wavenumber_with_the_rest_of_the_film_held_per_cm": 47, "bare_film": {"M's_neighbours_Å": "O 1.60, O 1.61, O 1.61, O 1.62", "X's_neighbours_Å": "Si 1.60, Si 1.61", "angles_at_X_from_M_degrees": [158], "distances_Å": {"M–X": 1.61}, "Bader_charges": {"M": 3.27, "X": -1.64}, "gap_at_Γ_eV": {"r²SCAN+rVV10": 5.77, "PBE0-D3(BJ)": 7.79}}, "before the top": {"distances_Å": {"M–X": 1.61, "M–Y": 3.99, "Y–H": 1.44, "X–H": 3.97}, "Bader_charges": {"M": 3.28, "X": -1.64, "Y": -0.23, "H": 0.24}, "Y's_neighbours_Å": "H 1.44", "gap_at_Γ_eV": {"r²SCAN+rVV10": 5.51, "PBE0-D3(BJ)": 7.23}}, "top": {"distances_Å": {"M–X": 1.93, "M–Y": 2.51, "Y–H": 2.1, "X–H": 1.01}, "Bader_charges": {"M": 3.17, "X": -1.51, "Y": -0.63, "H": 0.63}, "gap_at_Γ_eV": {"r²SCAN+rVV10": 4.74, "PBE0-D3(BJ)": 6.44}}, "products": {"distances_Å": {"M–X": 3.53, "M–Y": 2.17, "Y–H": 3.28, "X–H": 0.97}, "Bader_charges": {"M": 3.14, "X": -1.47, "Y": -0.67, "H": 0.66}, "Y's_neighbours_Å": "Si 2.17", "gap_at_Γ_eV": {"r²SCAN+rVV10": 5.61, "PBE0-D3(BJ)": 7.37}}, "atoms_about_M_at_the_top_Å": "Si(M) 0.00 0.00 0.00; O 0.75 -0.99 1.04; O -0.88 -0.61 -1.22; O -1.23 0.49 0.95; O(X) 0.72 1.78 0.23; H(H) 1.67 1.48 0.09; Br(Y) 2.12 0.02 -1.35; Si 0.63 3.17 -0.73; O 0.32 2.73 -2.24; O -0.56 4.10 -0.15; O 2.08 3.84 -0.57; O 4.03 2.81 0.76", "rates": {"25 °C": {"log10_prefactor_per_s": 11.1, "log10_rate_once_there_per_s": -24.4, "log10_rate_at_1_bar_per_s": -29.3, "its_range_over_the_methods": [-35.4, -28.2], "free_energy_of_reaction_eV": 1.25}, "400 °C": {"log10_prefactor_per_s": 11.6, "log10_rate_once_there_per_s": -4.1, "log10_rate_at_1_bar_per_s": -10.4, "its_range_over_the_methods": [-13.1, -9.9], "free_energy_of_reaction_eV": 1.82}, "900 °C": {"log10_prefactor_per_s": 11.8, "log10_rate_once_there_per_s": 2.7, "log10_rate_at_1_bar_per_s": -3.8, "its_range_over_the_methods": [-5.4, -3.6], "free_energy_of_reaction_eV": 2.55}}}}, {"cell": 1, "atoms_M_and_X": [30, 62], "chosen_for": "being typical", "outcome": "The path has one saddle. M and X stay bonded in the products.", "over_the_free_gas_and_the_bare_film_eV": {"before the top": {"r²SCAN+rVV10": -0.37, "r²SCAN": -0.06, "rev-vdW-DF2": -0.31, "PBE0-D3(BJ)": -0.39}, "top": {"r²SCAN+rVV10": 1.73, "r²SCAN": 2.08, "rev-vdW-DF2": 1.62, "PBE0-D3(BJ)": 1.76}, "products": {"r²SCAN+rVV10": 1.29, "r²SCAN": 1.64, "rev-vdW-DF2": 1.21, "PBE0-D3(BJ)": 1.33}}, "barrier_eV": {"r²SCAN+rVV10": 2.11, "r²SCAN": 2.14, "rev-vdW-DF2": 1.93, "PBE0-D3(BJ)": 2.15}, "r²SCAN+rVV10": {"zero-point_energies_to_add_eV": {"before the top": 0.04, "top": 0.12, "products": 0.14}, "top's_imaginary_wavenumber_with_the_rest_of_the_film_held_per_cm": 241, "bare_film": {"M's_neighbours_Å": "O 1.61, O 1.62, O 1.62, O 1.62", "X's_neighbours_Å": "Si 1.61, Si 1.61", "angles_at_X_from_M_degrees": [162], "distances_Å": {"M–X": 1.61}, "Bader_charges": {"M": 3.28, "X": -1.64}, "gap_at_Γ_eV": {"r²SCAN+rVV10": 5.77, "PBE0-D3(BJ)": 7.79}}, "before the top": {"distances_Å": {"M–X": 1.62, "M–Y": 3.75, "Y–H": 1.44, "X–H": 4.09}, "Bader_charges": {"M": 3.28, "X": -1.64, "Y": -0.22, "H": 0.23}, "Y's_neighbours_Å": "H 1.44", "gap_at_Γ_eV": {"r²SCAN+rVV10": 5.55, "PBE0-D3(BJ)": 7.28}}, "top": {"distances_Å": {"M–X": 1.95, "M–Y": 2.45, "Y–H": 3.31, "X–H": 0.98}, "Bader_charges": {"M": 3.16, "X": -1.5, "Y": -0.68, "H": 0.67}, "gap_at_Γ_eV": {"r²SCAN+rVV10": 4.54, "PBE0-D3(BJ)": 6.24}}, "products": {"distances_Å": {"M–X": 1.92, "M–Y": 2.39, "Y–H": 3.83, "X–H": 0.99}, "Bader_charges": {"M": 3.17, "X": -1.53, "Y": -0.68, "H": 0.69}, "Y's_neighbours_Å": "Si 2.39", "gap_at_Γ_eV": {"r²SCAN+rVV10": 4.74, "PBE0-D3(BJ)": 6.46}}, "atoms_about_M_at_the_top_Å": "Si(M) 0.00 0.00 0.00; O 0.91 -1.09 0.80; O -1.46 -0.36 -0.63; O 0.84 -0.03 -1.46; O(X) 0.86 1.73 0.30; H(H) 1.70 1.50 0.74; Br(Y) -1.15 0.51 2.10; Si 2.20 -1.29 1.73; Si 0.60 3.40 0.53; O 2.41 0.03 2.68; O -0.81 3.65 1.22; O 0.62 4.19 -0.84; O 1.86 3.78 1.43", "rates": {"25 °C": {"log10_prefactor_per_s": 11.0, "log10_rate_once_there_per_s": -24.6, "log10_rate_at_1_bar_per_s": -26.1, "its_range_over_the_methods": [-32.0, -24.2], "free_energy_of_reaction_eV": 1.88}, "400 °C": {"log10_prefactor_per_s": 11.7, "log10_rate_once_there_per_s": -4.0, "log10_rate_at_1_bar_per_s": -8.6, "its_range_over_the_methods": [-11.2, -7.7], "free_energy_of_reaction_eV": 2.46}, "900 °C": {"log10_prefactor_per_s": 12.0, "log10_rate_once_there_per_s": 2.9, "log10_rate_at_1_bar_per_s": -2.5, "its_range_over_the_methods": [-4.0, -2.0], "free_energy_of_reaction_eV": 3.2}}}}, {"cell": 2, "atoms_M_and_X": [17, 95], "chosen_for": "low products", "outcome": "The path has one saddle. With the rest of the film held, the reacting atoms have no unstable vibration at the top, so their softest stands in for it, and any rate is rougher.", "over_the_free_gas_and_the_bare_film_eV": {"before the top": {"r²SCAN+rVV10": -0.45, "r²SCAN": -0.15, "rev-vdW-DF2": -0.41, "PBE0-D3(BJ)": -0.47}, "top": {"r²SCAN+rVV10": 2.23, "r²SCAN": 2.54, "rev-vdW-DF2": 2.2, "PBE0-D3(BJ)": 2.21}, "products": {"r²SCAN+rVV10": -0.17, "r²SCAN": 0.13, "rev-vdW-DF2": -0.09, "PBE0-D3(BJ)": -0.22}}, "barrier_eV": {"r²SCAN+rVV10": 2.67, "r²SCAN": 2.69, "rev-vdW-DF2": 2.61, "PBE0-D3(BJ)": 2.68}, "r²SCAN+rVV10": {"zero-point_energies_to_add_eV": {"before the top": 0.03, "top": 0.11, "products": 0.14}, "bare_film": {"M's_neighbours_Å": "O 1.61, O 1.63, O 1.63, O 1.63", "X's_neighbours_Å": "Si 1.60, Si 1.63", "angles_at_X_from_M_degrees": [137], "distances_Å": {"M–X": 1.63}, "Bader_charges": {"M": 3.26, "X": -1.63}, "gap_at_Γ_eV": {"r²SCAN+rVV10": 5.94, "PBE0-D3(BJ)": 7.93}}, "before the top": {"distances_Å": {"M–X": 1.63, "M–Y": 4.5, "Y–H": 1.43, "X–H": 4.15}, "Bader_charges": {"M": 3.26, "X": -1.63, "Y": -0.12, "H": 0.15}, "Y's_neighbours_Å": "H 1.43", "gap_at_Γ_eV": {"r²SCAN+rVV10": 5.71, "PBE0-D3(BJ)": 7.38}}, "top": {"distances_Å": {"M–X": 1.79, "M–Y": 2.69, "Y–H": 2.27, "X–H": 1.02}, "Bader_charges": {"M": 3.2, "X": -1.54, "Y": -0.67, "H": 0.66}, "gap_at_Γ_eV": {"r²SCAN+rVV10": 4.14, "PBE0-D3(BJ)": 5.8}}, "products": {"distances_Å": {"M–X": 3.27, "M–Y": 2.19, "Y–H": 5.15, "X–H": 0.97}, "Bader_charges": {"M": 3.15, "X": -1.46, "Y": -0.68, "H": 0.66}, "Y's_neighbours_Å": "Si 2.19", "gap_at_Γ_eV": {"r²SCAN+rVV10": 5.72, "PBE0-D3(BJ)": 7.42}}, "atoms_about_M_at_the_top_Å": "Si(M) 0.00 0.00 0.00; O -1.26 0.86 0.54; O 0.57 1.07 -1.09; O 0.31 -0.83 1.37; O(X) -0.81 -1.12 -1.14; H(H) 0.05 -1.50 -1.55; Br(Y) 2.21 -1.22 -0.91; Si 0.73 1.09 -2.70; Si -2.00 -2.32 -1.15; O 0.42 -0.33 -3.50; O -2.95 -2.13 0.14; O -0.99 -3.54 -1.13; O -2.96 -2.42 -2.46", "rates": {"25 °C": {"log10_prefactor_per_s": 9.9, "log10_rate_once_there_per_s": -35.3, "log10_rate_at_1_bar_per_s": -35.4, "its_range_over_the_methods": [-40.0, -34.5], "free_energy_of_reaction_eV": 0.41}, "400 °C": {"log10_prefactor_per_s": 10.3, "log10_rate_once_there_per_s": -9.7, "log10_rate_at_1_bar_per_s": -12.7, "its_range_over_the_methods": [-15.1, -12.5], "free_energy_of_reaction_eV": 0.98}, "900 °C": {"log10_prefactor_per_s": 10.4, "log10_rate_once_there_per_s": -1.1, "log10_rate_at_1_bar_per_s": -5.2, "its_range_over_the_methods": [-6.5, -5.0], "free_energy_of_reaction_eV": 1.7}}}}, {"cell": 2, "atoms_M_and_X": [27, 77], "chosen_for": "a low top", "outcome": "The path has one saddle. With the rest of the film held, the reacting atoms have no unstable vibration at the top, so their softest stands in for it, and any rate is rougher.", "over_the_free_gas_and_the_bare_film_eV": {"before the top": {"r²SCAN+rVV10": -0.33, "r²SCAN": -0.02, "rev-vdW-DF2": -0.24, "PBE0-D3(BJ)": -0.35}, "top": {"r²SCAN+rVV10": 0.54, "r²SCAN": 0.87, "rev-vdW-DF2": 0.61, "PBE0-D3(BJ)": 0.55}, "products": {"r²SCAN+rVV10": 0.26, "r²SCAN": 0.58, "rev-vdW-DF2": 0.37, "PBE0-D3(BJ)": 0.22}}, "barrier_eV": {"r²SCAN+rVV10": 0.87, "r²SCAN": 0.88, "rev-vdW-DF2": 0.84, "PBE0-D3(BJ)": 0.9}, "r²SCAN+rVV10": {"zero-point_energies_to_add_eV": {"before the top": 0.05, "top": 0.07, "products": 0.13}, "bare_film": {"M's_neighbours_Å": "O 1.61, O 1.63, O 1.63, O 1.63", "X's_neighbours_Å": "Si 1.63, Si 1.63", "angles_at_X_from_M_degrees": [127], "distances_Å": {"M–X": 1.63}, "Bader_charges": {"M": 3.27, "X": -1.62}, "gap_at_Γ_eV": {"r²SCAN+rVV10": 5.94, "PBE0-D3(BJ)": 7.93}}, "before the top": {"distances_Å": {"M–X": 1.63, "M–Y": 4.02, "Y–H": 1.43, "X–H": 2.33}, "Bader_charges": {"M": 3.27, "X": -1.63, "Y": -0.18, "H": 0.19}, "Y's_neighbours_Å": "H 1.43", "gap_at_Γ_eV": {"r²SCAN+rVV10": 5.2, "PBE0-D3(BJ)": 6.87}}, "top": {"distances_Å": {"M–X": 1.78, "M–Y": 2.81, "Y–H": 1.87, "X–H": 1.06}, "Bader_charges": {"M": 3.2, "X": -1.55, "Y": -0.62, "H": 0.61}, "gap_at_Γ_eV": {"r²SCAN+rVV10": 4.58, "PBE0-D3(BJ)": 6.21}}, "products": {"distances_Å": {"M–X": 2.71, "M–Y": 2.25, "Y–H": 2.38, "X–H": 0.97}, "Bader_charges": {"M": 3.14, "X": -1.46, "Y": -0.67, "H": 0.64}, "Y's_neighbours_Å": "Si 2.25", "gap_at_Γ_eV": {"r²SCAN+rVV10": 5.43, "PBE0-D3(BJ)": 7.19}}, "atoms_about_M_at_the_top_Å": "Si(M) 0.00 0.00 0.00; O 0.37 -1.21 1.01; O 0.70 1.34 0.63; O 0.77 -0.09 -1.45; O(X) -1.50 -0.75 -0.61; H(H) -2.22 -0.31 0.02; Br(Y) -2.24 0.97 1.40; O -1.40 1.99 -1.76; Si -1.95 -1.51 -2.04; O -1.04 -0.86 -3.19; O -1.66 -3.10 -1.93; O -3.50 -1.19 -2.10", "rates": {"25 °C": {"log10_prefactor_per_s": 11.6, "log10_rate_once_there_per_s": -3.1, "log10_rate_at_1_bar_per_s": -5.6, "its_range_over_the_methods": [-11.0, -5.6], "free_energy_of_reaction_eV": 0.84}, "400 °C": {"log10_prefactor_per_s": 11.7, "log10_rate_once_there_per_s": 5.2, "log10_rate_at_1_bar_per_s": 0.2, "its_range_over_the_methods": [-2.2, 0.2], "free_energy_of_reaction_eV": 1.39}, "900 °C": {"log10_prefactor_per_s": 11.7, "log10_rate_once_there_per_s": 7.9, "log10_rate_at_1_bar_per_s": 2.3, "its_range_over_the_methods": [0.9, 2.3], "free_energy_of_reaction_eV": 2.1}}}}, {"cell": 2, "atoms_M_and_X": [29, 73], "chosen_for": "a low top", "outcome": "The path has one saddle. The barrier counts from another minimum of the molecule's, which lies 0.16 eV under the path's start. With the rest of the film held, the reacting atoms have no unstable vibration at the top, so their softest stands in for it, and any rate is rougher. M and X stay bonded in the products.", "over_the_free_gas_and_the_bare_film_eV": {"before the top": {"r²SCAN+rVV10": -0.38, "r²SCAN": -0.06, "rev-vdW-DF2": -0.32, "PBE0-D3(BJ)": -0.38}, "top": {"r²SCAN+rVV10": 0.7, "r²SCAN": 1.01, "rev-vdW-DF2": 0.83, "PBE0-D3(BJ)": 0.68}, "products": {"r²SCAN+rVV10": 0.3, "r²SCAN": 0.62, "rev-vdW-DF2": 0.37, "PBE0-D3(BJ)": 0.25}}, "barrier_eV": {"r²SCAN+rVV10": 1.08, "r²SCAN": 1.07, "rev-vdW-DF2": 1.15, "PBE0-D3(BJ)": 1.06}, "r²SCAN+rVV10": {"zero-point_energies_to_add_eV": {"before the top": 0.05, "top": 0.07, "products": 0.14}, "bare_film": {"M's_neighbours_Å": "O 1.59, O 1.62, O 1.62, O 1.63", "X's_neighbours_Å": "Si 1.63, Si 1.64", "angles_at_X_from_M_degrees": [126], "distances_Å": {"M–X": 1.63}, "Bader_charges": {"M": 3.27, "X": -1.62}, "gap_at_Γ_eV": {"r²SCAN+rVV10": 5.94, "PBE0-D3(BJ)": 7.93}}, "before the top": {"distances_Å": {"M–X": 1.62, "M–Y": 3.99, "Y–H": 1.45, "X–H": 4.38}, "Bader_charges": {"M": 3.27, "X": -1.63, "Y": -0.25, "H": 0.26}, "Y's_neighbours_Å": "H 1.45", "gap_at_Γ_eV": {"r²SCAN+rVV10": 4.98, "PBE0-D3(BJ)": 6.65}}, "top": {"distances_Å": {"M–X": 1.78, "M–Y": 2.87, "Y–H": 1.88, "X–H": 1.06}, "Bader_charges": {"M": 3.22, "X": -1.55, "Y": -0.63, "H": 0.61}, "gap_at_Γ_eV": {"r²SCAN+rVV10": 4.62, "PBE0-D3(BJ)": 6.21}}, "products": {"distances_Å": {"M–X": 2.02, "M–Y": 2.31, "Y–H": 2.45, "X–H": 0.97}, "Bader_charges": {"M": 3.16, "X": -1.51, "Y": -0.68, "H": 0.68}, "Y's_neighbours_Å": "Si 2.31", "gap_at_Γ_eV": {"r²SCAN+rVV10": 5.27, "PBE0-D3(BJ)": 6.97}}, "atoms_about_M_at_the_top_Å": "Si(M) 0.00 0.00 0.00; O 1.18 0.75 0.77; O 0.71 -1.38 -0.39; O -1.22 -0.42 0.98; O(X) -0.68 1.49 -0.70; H(H) -1.00 1.13 -1.65; Br(Y) -1.15 -0.49 -2.59; Si -1.75 2.57 0.09; O -1.18 2.62 1.60; O -3.20 1.87 0.06; O -1.67 3.89 -0.79; O -0.81 3.03 -3.86", "rates": {"25 °C": {"log10_prefactor_per_s": 11.8, "log10_rate_once_there_per_s": -6.4, "log10_rate_at_1_bar_per_s": -8.1, "its_range_over_the_methods": [-13.3, -7.7], "free_energy_of_reaction_eV": 0.88}, "400 °C": {"log10_prefactor_per_s": 12.0, "log10_rate_once_there_per_s": 3.9, "log10_rate_at_1_bar_per_s": -0.9, "its_range_over_the_methods": [-3.2, -0.7], "free_energy_of_reaction_eV": 1.45}, "900 °C": {"log10_prefactor_per_s": 12.0, "log10_rate_once_there_per_s": 7.4, "log10_rate_at_1_bar_per_s": 1.7, "its_range_over_the_methods": [0.4, 1.8], "free_energy_of_reaction_eV": 2.16}}}}], "run_times": ["r²SCAN+rVV10 relaxation of the film alone, in VASP, 3 runs (110 atoms): 235 to 274 s each on 16 vCPUs (Intel Xeon).", "a search for the reaction's paths with the learned potential PET-MAD and D3(BJ), 3 runs (112 atoms): 5,090 to 8,262 s each on 8 vCPUs (AMD EPYC).", "r²SCAN+rVV10 search for the saddle and its two sides, in VASP, with the learned potential PET-MAD choosing the steps, 6 runs (112 atoms): 1,447 to 3,031 s each on 16 vCPUs (AMD EPYC, Intel Xeon).", "r²SCAN+rVV10 relaxation of the products, in VASP, with the learned potential PET-MAD choosing the steps, 6 runs (112 atoms): 170 to 673 s each on 16 vCPUs (AMD EPYC, Intel Xeon).", "single points in r²SCAN+rVV10, then rev-vdW-DF2, then r²SCAN, then PBE0-D3(BJ), in VASP, 21 runs (2 to 112 atoms): 338 to 2,308 s each on 16 vCPUs (AMD EPYC, Intel Xeon).", "r²SCAN+rVV10 vibrations of the reacting atoms, by finite differences, in VASP, 24 runs (110 to 112 atoms): 645 to 2,131 s each on 16 vCPUs (AMD EPYC, Intel Xeon).", "r²SCAN+rVV10 single points with no spin, opposed spins and as a triplet, in VASP, 12 runs (112 atoms): 419 to 2,960 s each on 16 vCPUs (AMD EPYC, Intel Xeon).", "r²SCAN+rVV10 relaxation of the film once the gas is taken out, in VASP, with the learned potential PET-MAD choosing the steps, 6 runs (110 atoms): 209 to 560 s each on 16 vCPUs (AMD EPYC).", "r²SCAN+rVV10 relaxation and vibrations of the free gas, in VASP (2 atoms): 370 s on 16 vCPUs (AMD EPYC)."]}